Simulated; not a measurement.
{"formula": "PmY2In3Te6", "space_group": "C2/m", "property": "band gap", "method": {"name": "HSE06, without phonons or spin–orbit coupling", "program": "our DFT code", "known_error": "In our tests on six semiconductors with 4f electrons in the core, HSE06's gap was narrower than the measured one, mostly an edge of absorption, by 0.35 eV on average and by up to 0.6."}, "notes": ["Spin–orbit coupling, which is left out, may narrow or close this gap.", "In our tests on 257 tellurides, it took 0.2 eV off the gap in the median, and up to 0.6.", "HSE06's band edges were sought on its k-mesh, at points where the ground state's bands lie at or near their edges, and where its own levels pointed to a narrower gap. So a place that symmetry doesn't fix is usually taken from those bands, and is only rough.", "Real 4f levels can lie within the gap, and absorb light below it.", "Coordinates of k are in the reciprocal axes of the conventional cell.", "The remaining notes are on the crystal's structure and ground state.", "Pm is calculated as trivalent, with its 4f electrons held in the core, so their moment and levels are left out. Its PAW file is pslibrary's, regenerated with an added f projector that was set by agreement with VASP.", "The ground state's values with spin–orbit coupling are our DFT code's without it, plus the changes that VASP finds in r²SCAN, since our DFT code can't add it with our PAW files that hold 4f electrons in the core."], "caution": "The crystal's structure or ground state is in some doubt; see the notes after the results.", "values": {"band_gap_eV": 0.19, "gap_type": "indirect", "valence_top_at": "zone-boundary point k = (0, 0, 0.5)", "conduction_bottom_at": "zone-boundary point k = (0.5, 0.5, −0.5)", "least_direct_gap_eV": 1.02, "least_direct_gap_at": "near k = (0, 0.1, 0.5)", "band_gap_with_spin_orbit_eV": null}, "structure": {"cell": {"a": 7.628, "b": 13.208, "c": 8.411, "beta": 107.58}, "sites": [["Pm", "2a", 0, 0, 0], ["Y", "4g", 0, 0.3331, 0], ["In", "2d", 0, 0.5, 0.5], ["In", "4h", 0, 0.165, 0.5], ["Te", "4i", 0.265, 0, 0.7777], ["Te", "8j", 0.2443, 0.1695, 0.2244]], "relaxed_in": "r²SCAN+rVV10", "starting_structure": "a calculated one from the Alexandria database"}, "ground_state": {"method": "r²SCAN+rVV10", "program": "our DFT code", "energy_above_hull_meV_per_atom": 26, "band_gap_eV": 0.0, "band_gap_with_spin_orbit_eV": 0.0, "magnetic_order_without_4f_moments": "none"}, "notes_on_the_results": {"notes": ["The gap with spin–orbit coupling isn't calculated, since our PAW files with 4f electrons in the core are only scalar-relativistic. The change that VASP finds in the ground state's gap can't stand in for it, since that gap is closed or may be inverted.", "The remaining notes are on the crystal's structure and ground state.", "The ground state's bands, in r²SCAN+rVV10, touch or overlap only slightly, and that functional can close a real gap."]}, "run_times": {"this_property": ["Our DFT code, HSE06 single point with band energies (12 atoms, 36 k-points, bands at 7 k-points): 6.3 min on 16 vCPUs (Intel Xeon)."]}}